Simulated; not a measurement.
{"formula": "Ni8Si2Sb", "space_group": "C2/m", "property": "optical response and colour of a metal", "method": {"name": "r²SCAN", "program": "dft", "known_error": "In our tests on 21 metals, its reflectance near 633 nm missed the measured one by 4 percentage points in the median, but by 19 to 28 in copper, TiN and AuAl₂, and in an earlier test by 38 in VN."}, "notes": ["The spectrum is that of independent particles, without local fields or spin–orbit coupling. The free electrons' damping isn't calculated, but taken as 0.1 eV. The transitions between bands are smeared by 0.1 eV, and their lifetimes, which would smooth peaks and dips, are left out.", "A reflectance is a flat surface's at normal incidence, and the colour is that of its mirror reflection in daylight. They and ε are means over polarisations. The film is free-standing and has that mean ε, and the sunlight is AM1.5G. The sphere is far smaller than the wavelength, and a value for a range is a mean over photon energy.", "The lowest plasmon is taken as the first energy at which ε₁ rises through zero with an ε₂ under 2, or under 5 if that zero is sharp. The strongest peak of energy loss can lie far higher. Over 8 eV ε₁ often grazes zero, so the plasmon can be many eV wide, and another zero could have counted. Its energy hasn't been tested against measurement."], "values": {"unscreened_plasma_energy_of_free_electrons_eV": 3.51, "least_unscreened_plasma_energy_over_polarisations_eV": 2.79, "polarisation_of_plasmon_and_onset": "in the direction in which the crystal conducts best", "lowest_plasmon_eV": 18.6, "interband_onset_eV": null, "reflectance_percent": {"450 nm": 47, "550 nm": 52, "633 nm": 54, "650 nm": 54}, "permittivity_at_633_nm": {"ε1": -1.7, "ε2": 18}, "interband_ε2": {"0.5 eV": 66, "0.75 eV": 43, "1 eV": 32, "1.25 eV": 30, "1.5 eV": 25, "2 eV": 18, "3 eV": 10, "5 eV": 9.5}, "plasmonic_quality_−ε1/ε2_at_633_nm": 0.09, "colour_CIELAB": {"L*": 77, "a*": 0, "b*": 6, "C*": 6}, "sunlight_absorbed_by_an_opaque_piece_percent": 42, "daylight_through_a_10_nm_film_percent": 27, "width_of_hyperbolic_range_eV": 0.0, "absorption_of_a_small_sphere_in_water_um2_per_um3": {"400 to 700 nm": 19, "700 to 1350 nm": 5.6}, "mean_interband_ε2_from_800_to_2500_nm": 36}, "structure": {"cell": {"a": 6.257, "b": 11.976, "c": 4.333, "beta": 128.17}, "sites": [["Ni", "4g", 0, 0.1223, 0], ["Ni", "4i", 0.4158, 0, 0.1733], ["Ni", "8j", 0.2391, 0.3154, 0.2483], ["Si", "4h", 0, 0.3384, 0.5], ["Sb", "2c", 0, 0, 0.5]], "relaxed_in": "r²SCAN", "starting_structure": "a calculated one from the Alexandria database"}, "ground_state": {"method": "r²SCAN", "program": "dft", "energy_above_hull_meV_per_atom": 76, "magnetic_order": "none"}, "notes_on_the_results": {"notes": ["The free electrons' plasma energy is 3.51 eV (4.3 at 6° from c, 3.3 along b and 2.8 nearly perpendicular to the bc plane). The plasmon is given for light polarised in the direction in which the crystal conducts best. That polarisation's ε₁ first rises through zero at 2.34 eV, but with an ε₂ of 12 that is too damped to count as a plasmon. The lowest zero that is sharp, or has little loss, is the plasmon at 18.60 eV.", "For light polarised in the direction in which the crystal conducts best, the ε₂ of the transitions between bands is already over 1 at 0.3 eV, the lowest energy that is looked at, so no onset is given. A clear window, in which it stays under 1 just above the plasmon, is looked for only where the plasmon lies under 5 eV.", "At 633 nm, depending on the polarisation, the reflectance runs from 50 to 56%, a contrast of 6 points.", "The absorption of a small sphere of it in water has no strong, clear peak between 0.5 and 5 eV, but rises to 42 μm² per μm³ by 5 eV. The sphere's plasmon needs ε₁ near −3.5 and a small ε₂.", "From 5.25 eV to 7.80 eV, ε₁ is negative for one polarisation and positive for another, and that is the widest of several such stretches. But to count as hyperbolic it has to be larger in size than ε₂ in both, and no such range is 0.05 eV wide. Within that stretch it comes nearest at 5.34 eV, where ε is −1.1 + 11i at 3° from a and 0.89 + 9.1i along b."]}, "run_times": {"this_property": ["r²SCAN single point with independent-particle optics (11 atoms, 480 k-points, 167 bands, k·p interpolation between the k-points): 85 s on 16 vCPUs (Intel Xeon)."]}}